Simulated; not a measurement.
{"material": "amorphous Tb₀.₇Hf₀.₃O₁N₀.₄₃ on 4H-SiC", "family": "amorphous insulators on GaN and silicon carbide", "design": {"channel": "4H-SiC", "host": "Tb", "guest": "Hf", "share": 0.3, "nitrogen": 0.3}, "what": "one periodic stack of amorphous Tb₀.₇Hf₀.₃O₁N₀.₄₃ and 4H-SiC(0001), with two interfaces", "formula": "Hf12Tb28C120H24N20O48Si120", "method": "Quenched from the melt with the learned potential PET-MAD, and partly relaxed in r²SCAN (our DFT code) with the channel's inner planes held. The barriers use this stack's line-up, HSE06 edges for the channel, and dielectric-dependent PBE0 edges for the vibrating glass. The channel is two mirrored halves, whose backs are capped with hydrogen and face each other across a gap.", "check_against_measurements": {"summary": "Barriers for holes were compared with 18 photoemission values from three groups, mostly of simple oxides on GaN. A change of insulator within one group's values was 0.63 eV off, against 1.03 eV for predicting no change, but among the metal oxides alone it was hardly better than predicting no change. Barriers for electrons failed the same check (1.6 eV off, no better than no change), and oxynitrides, the interface's own dipole and the other properties are unchecked.", "properties": {"barrier for holes": {"bar": "missed, with an error in a change of 0.63 eV, where 0.5 was allowed and predicting no change gives 1.03", "least_change_taken_as_resolved": "0.65 eV"}}, "failed": {"barrier for electrons": "an error in a change of 1.63 eV, against a bar of 0.50 and 1.60 for predicting no change"}}, "known_limit": "Against 12 measured cases on GaN and SiC, ten of this method's conduction edges were within about 0.8 eV, as often high as low. MgO's was about 3 eV too low, and that of an oxide of Al and Ti 1.5 eV too high. So a change in the barrier for electrons between insulators was no better than predicting none. Where our DFT code holds a lanthanide's 4f shell in the core, it uses pslibrary's PAW files with an added f projector. That projector was set by agreement with VASP, so a repeat in VASP isn't wholly independent.", "caveats": ["The learned potential treated Tb as Y. DFT has Tb with its 4f shell in the core, so the edges leave out any 4f levels.", "By our own rule, a cell is partly crystallised if its cations' strongest Bragg peak is over half a perfect crystal's. Glassy ones have 0.15 to 0.4 of it, and some lie between.", "The hybrid's gaps of these glasses can miss those of real films by about 2 eV either way. Silica's is 9.9 eV against a measured 8.9 (Afanas'ev and Stesmans, 2000), and MgO's barriers on GaN are 2.3 eV for holes and 0.1 for electrons, against a measured 1.2 and 2.8 (Supardan and colleagues, 2019)."], "quench_ps": 13.8, "partly_crystallised": false, "strongest_bragg_peak_of_the_cations": 0.193, "barriers_ev": {"electrons": 0.25, "holes": 0.447}, "r2scan_gap_at_one_k_point_ev": 1.041, "largest_force_left_ev_angstrom": 0.114, "structure_from_learned_potential": {"lattice_angstrom": [[9.228, 5.328, 0.0], [-9.228, 5.328, 0.0], [0.0, 0.0, 45.375]], "sites_fractional": [["Si", 0.9961, 0.4994, 0.5999], ["Si", 0.1593, 0.823, 0.6082], ["Si", 0.0003, 0.9989, 0.606], ["Si", 0.162, 0.3354, 0.6029], ["Si", 0.334, 0.6677, 0.6033], ["Si", 0.3345, 0.1677, 0.6079], ["Si", 0.498, 0.5016, 0.6052], ["Si", 0.6635, 0.834, 0.6043], ["Si", 0.499, 0.0001, 0.6023], ["Si", 0.6733, 0.336, 0.603], ["Si", 0.8277, 0.6642, 0.6078], ["Si", 0.8328, 0.1637, 0.6027], ["C", 0.1667, 0.6658, 0.5898], ["C", 0.328, 0.9965, 0.592], ["C", 0.1657, 0.1672, 0.5918], ["C", 0.3316, 0.4995, 0.59], ["C", 0.498, 0.8335, 0.5893], ["C", 0.5009, 0.3341, 0.5915], ["C", 0.6641, 0.6668, 0.5909], ["C", 0.8348, 0.9985, 0.5902], ["C", 0.667, 0.1653, 0.589], ["C", 0.8336, 0.5047, 0.5889], ["C", 0.9977, 0.8314, 0.5925], ["C", 0.9956, 0.3312, 0.5888], ["Si", 0.1667, 0.6673, 0.5483], ["Si", 0.3314, 0.9992, 0.5497], ["Si", 0.1666, 0.1661, 0.5494], ["Si", 0.3336, 0.4999, 0.5485], ["Si", 0.4996, 0.8332, 0.5482], ["Si", 0.4997, 0.3334, 0.5494], ["Si", 0.6666, 0.6665, 0.5493], ["Si", 0.834, 0.9993, 0.5487], ["Si", 0.6666, 0.1663, 0.548], ["Si", 0.8334, 0.5016, 0.548], ["Si", 0.9996, 0.8331, 0.55], ["Si", 0.9991, 0.3329, 0.5475], ["C", 0.1667, 0.5, 0.5347], ["C", 0.3333, 0.8333, 0.5347], ["C", 0.1667, 1.0, 0.5347], ["C", 0.3333, 0.3333, 0.5347], ["C", 0.5, 0.6667, 0.5347], ["C", 0.5, 0.1667, 0.5347], ["C", 0.6667, 0.5, 0.5347], ["C", 0.8333, 0.8333, 0.5347], ["C", 0.6667, 1.0, 0.5347], ["C", 0.8333, 0.3333, 0.5347], ["C", 0.0, 0.6667, 0.5347], ["C", 0.0, 0.1667, 0.5347], ["Si", 0.1667, 0.5, 0.493], ["Si", 0.3333, 0.8333, 0.493], ["Si", 0.1667, 1.0, 0.493], ["Si", 0.3333, 0.3333, 0.493], ["Si", 0.5, 0.6667, 0.493], ["Si", 0.5, 0.1667, 0.493], ["Si", 0.6667, 0.5, 0.493], ["Si", 0.8333, 0.8333, 0.493], ["Si", 0.6667, 1.0, 0.493], ["Si", 0.8333, 0.3333, 0.493], ["Si", 0.0, 0.6667, 0.493], ["Si", 0.0, 0.1667, 0.493], ["C", 0.1667, 0.6667, 0.4791], ["C", 0.3333, 0.0, 0.4791], ["C", 0.1667, 0.1667, 0.4791], ["C", 0.3333, 0.5, 0.4791], ["C", 0.5, 0.8333, 0.4791], ["C", 0.5, 0.3333, 0.4791], ["C", 0.6667, 0.6667, 0.4791], ["C", 0.8333, 0.0, 0.4791], ["C", 0.6667, 0.1667, 0.4791], ["C", 0.8333, 0.5, 0.4791], ["C", 0.0, 0.8333, 0.4791], ["C", 0.0, 0.3333, 0.4791], ["Si", 0.1667, 0.6667, 0.4375], ["Si", 0.3333, 0.0, 0.4375], ["Si", 0.1667, 0.1667, 0.4375], ["Si", 0.3333, 0.5, 0.4375], ["Si", 0.5, 0.8333, 0.4375], ["Si", 0.5, 0.3333, 0.4375], ["Si", 0.6667, 0.6667, 0.4375], ["Si", 0.8333, 0.0, 0.4375], ["Si", 0.6667, 0.1667, 0.4375], ["Si", 0.8333, 0.5, 0.4375], ["Si", 0.0, 0.8333, 0.4375], ["Si", 0.0, 0.3333, 0.4375], ["C", 1.0, 0.5, 0.4237], ["C", 0.1667, 0.8333, 0.4237], ["C", 0.0, 0.0, 0.4237], ["C", 0.1667, 0.3333, 0.4237], ["C", 0.3333, 0.6667, 0.4237], ["C", 0.3333, 0.1667, 0.4237], ["C", 0.5, 0.5, 0.4237], ["C", 0.6667, 0.8333, 0.4237], ["C", 0.5, 1.0, 0.4237], ["C", 0.6667, 0.3333, 0.4237], ["C", 0.8333, 0.6667, 0.4237], ["C", 0.8333, 0.1667, 0.4237], ["Si", 1.0, 0.5, 0.382], ["Si", 0.1667, 0.8333, 0.382], ["Si", 0.0, 0.0, 0.382], ["Si", 0.1667, 0.3333, 0.382], ["Si", 0.3333, 0.6667, 0.382], ["Si", 0.3333, 0.1667, 0.382], ["Si", 0.5, 0.5, 0.382], ["Si", 0.6667, 0.8333, 0.382], ["Si", 0.5, 1.0, 0.382], ["Si", 0.6667, 0.3333, 0.382], ["Si", 0.8333, 0.6667, 0.382], ["Si", 0.8333, 0.1667, 0.382], ["C", 0.1667, 0.6667, 0.3681], ["C", 0.3333, 0.0, 0.3681], ["C", 0.1667, 0.1667, 0.3681], ["C", 0.3333, 0.5, 0.3681], ["C", 0.5, 0.8333, 0.3681], ["C", 0.5, 0.3333, 0.3681], ["C", 0.6667, 0.6667, 0.3681], ["C", 0.8333, 0.0, 0.3681], ["C", 0.6667, 0.1667, 0.3681], ["C", 0.8333, 0.5, 0.3681], ["C", 0.0, 0.8333, 0.3681], ["C", 0.0, 0.3333, 0.3681], ["H", 0.1667, 0.6667, 0.3445], ["H", 0.3333, 0.0, 0.3445], ["H", 0.1667, 0.1667, 0.3445], ["H", 0.3333, 0.5, 0.3445], ["H", 0.5, 0.8333, 0.3445], ["H", 0.5, 0.3333, 0.3445], ["H", 0.6667, 0.6667, 0.3445], ["H", 0.8333, 0.0, 0.3445], ["H", 0.6667, 0.1667, 0.3445], ["H", 0.8333, 0.5, 0.3445], ["H", 0.0, 0.8333, 0.3445], ["H", 0.0, 0.3333, 0.3445], ["Si", 0.0035, 0.5046, 0.9978], ["Si", 0.1615, 0.8325, 0.0009], ["Si", 0.9992, 0.0009, 0.0004], ["Si", 0.1686, 0.3382, 0.0011], ["Si", 0.3347, 0.6763, 0.9989], ["Si", 0.3342, 0.1744, 0.9991], ["Si", 0.5012, 0.5074, 0.9983], ["Si", 0.6654, 0.8404, 0.9996], ["Si", 0.4996, 0.001, 0.0026], ["Si", 0.6664, 0.3365, 0.9992], ["Si", 0.8327, 0.6694, 0.9982], ["Si", 0.837, 0.1698, 0.9977], ["C", 0.1658, 0.669, 0.0139], ["C", 0.331, 0.0035, 0.0128], ["C", 0.1672, 0.1691, 0.0141], ["C", 0.3353, 0.5072, 0.0135], ["C", 0.4994, 0.8366, 0.0153], ["C", 0.5006, 0.3385, 0.0131], ["C", 0.6675, 0.6715, 0.0131], ["C", 0.8346, 0.0043, 0.0138], ["C", 0.6685, 0.1702, 0.0131], ["C", 0.8351, 0.5023, 0.0125], ["C", 0.998, 0.8343, 0.0143], ["C", 0.0003, 0.3376, 0.0132], ["Si", 0.1661, 0.6663, 0.0553], ["Si", 0.333, 0.0006, 0.0554], ["Si", 0.1668, 0.167, 0.0555], ["Si", 0.3342, 0.5018, 0.0551], ["Si", 0.4998, 0.8334, 0.056], ["Si", 0.5001, 0.3347, 0.055], ["Si", 0.6668, 0.6673, 0.0548], ["Si", 0.8337, 0.0009, 0.0552], ["Si", 0.6673, 0.167, 0.0552], ["Si", 0.8339, 0.5005, 0.0546], ["Si", 0.9989, 0.8329, 0.0555], ["Si", 0.9996, 0.3341, 0.0549], ["C", 0.1667, 0.5, 0.0692], ["C", 0.3333, 0.8333, 0.0692], ["C", 0.1667, 1.0, 0.0692], ["C", 0.3333, 0.3333, 0.0692], ["C", 0.5, 0.6667, 0.0692], ["C", 0.5, 0.1667, 0.0692], ["C", 0.6667, 0.5, 0.0692], ["C", 0.8333, 0.8333, 0.0692], ["C", 0.6667, 1.0, 0.0692], ["C", 0.8333, 0.3333, 0.0692], ["C", 0.0, 0.6667, 0.0692], ["C", 0.0, 0.1667, 0.0692], ["Si", 0.1667, 0.5, 0.111], ["Si", 0.3333, 0.8333, 0.111], ["Si", 0.1667, 1.0, 0.111], ["Si", 0.3333, 0.3333, 0.111], ["Si", 0.5, 0.6667, 0.111], ["Si", 0.5, 0.1667, 0.111], ["Si", 0.6667, 0.5, 0.111], ["Si", 0.8333, 0.8333, 0.111], ["Si", 0.6667, 1.0, 0.111], ["Si", 0.8333, 0.3333, 0.111], ["Si", 0.0, 0.6667, 0.111], ["Si", 0.0, 0.1667, 0.111], ["C", 0.1667, 0.6667, 0.1249], ["C", 0.3333, 0.0, 0.1249], ["C", 0.1667, 0.1667, 0.1249], ["C", 0.3333, 0.5, 0.1249], ["C", 0.5, 0.8333, 0.1249], ["C", 0.5, 0.3333, 0.1249], ["C", 0.6667, 0.6667, 0.1249], ["C", 0.8333, 0.0, 0.1249], ["C", 0.6667, 0.1667, 0.1249], ["C", 0.8333, 0.5, 0.1249], ["C", 0.0, 0.8333, 0.1249], ["C", 0.0, 0.3333, 0.1249], ["Si", 0.1667, 0.6667, 0.1665], ["Si", 0.3333, 0.0, 0.1665], ["Si", 0.1667, 0.1667, 0.1665], ["Si", 0.3333, 0.5, 0.1665], ["Si", 0.5, 0.8333, 0.1665], ["Si", 0.5, 0.3333, 0.1665], ["Si", 0.6667, 0.6667, 0.1665], ["Si", 0.8333, 0.0, 0.1665], ["Si", 0.6667, 0.1667, 0.1665], ["Si", 0.8333, 0.5, 0.1665], ["Si", 0.0, 0.8333, 0.1665], ["Si", 0.0, 0.3333, 0.1665], ["C", 1.0, 0.5, 0.1802], ["C", 0.1667, 0.8333, 0.1802], ["C", 0.0, 0.0, 0.1802], ["C", 0.1667, 0.3333, 0.1802], ["C", 0.3333, 0.6667, 0.1802], ["C", 0.3333, 0.1667, 0.1802], ["C", 0.5, 0.5, 0.1802], ["C", 0.6667, 0.8333, 0.1802], ["C", 0.5, 1.0, 0.1802], ["C", 0.6667, 0.3333, 0.1802], ["C", 0.8333, 0.6667, 0.1802], ["C", 0.8333, 0.1667, 0.1802], ["Si", 1.0, 0.5, 0.222], ["Si", 0.1667, 0.8333, 0.222], ["Si", 0.0, 0.0, 0.222], ["Si", 0.1667, 0.3333, 0.222], ["Si", 0.3333, 0.6667, 0.222], ["Si", 0.3333, 0.1667, 0.222], ["Si", 0.5, 0.5, 0.222], ["Si", 0.6667, 0.8333, 0.222], ["Si", 0.5, 1.0, 0.222], ["Si", 0.6667, 0.3333, 0.222], ["Si", 0.8333, 0.6667, 0.222], ["Si", 0.8333, 0.1667, 0.222], ["C", 0.1667, 0.6667, 0.2359], ["C", 0.3333, 0.0, 0.2359], ["C", 0.1667, 0.1667, 0.2359], ["C", 0.3333, 0.5, 0.2359], ["C", 0.5, 0.8333, 0.2359], ["C", 0.5, 0.3333, 0.2359], ["C", 0.6667, 0.6667, 0.2359], ["C", 0.8333, 0.0, 0.2359], ["C", 0.6667, 0.1667, 0.2359], ["C", 0.8333, 0.5, 0.2359], ["C", 0.0, 0.8333, 0.2359], ["C", 0.0, 0.3333, 0.2359], ["H", 0.1667, 0.6667, 0.2594], ["H", 0.3333, 0.0, 0.2594], ["H", 0.1667, 0.1667, 0.2594], ["H", 0.3333, 0.5, 0.2594], ["H", 0.5, 0.8333, 0.2594], ["H", 0.5, 0.3333, 0.2594], ["H", 0.6667, 0.6667, 0.2594], ["H", 0.8333, 0.0, 0.2594], ["H", 0.6667, 0.1667, 0.2594], ["H", 0.8333, 0.5, 0.2594], ["H", 0.0, 0.8333, 0.2594], ["H", 0.0, 0.3333, 0.2594], ["N", 0.2087, 0.9456, 0.7742], ["N", 0.2823, 0.7424, 0.8198], ["Hf", 0.1169, 0.7627, 0.7971], ["Tb", 0.3295, 0.9772, 0.669], ["N", 0.1946, 0.6857, 0.7559], ["Hf", 0.8753, 0.4692, 0.8779], ["O", 0.1732, 0.3383, 0.9656], ["Tb", 0.669, 0.1588, 0.7865], ["O", 0.755, 0.0988, 0.6944], ["O", 0.5631, 0.0436, 0.8472], ["O", 0.5039, 0.0497, 0.748], ["Tb", 0.539, 0.2753, 0.7361], ["N", 0.3249, 0.4827, 0.7861], ["O", 0.8371, 0.159, 0.6392], ["O", 0.888, 0.6321, 0.7163], ["N", 0.839, 0.171, 0.9601], ["O", 0.997, 0.0025, 0.6443], ["N", 0.7095, 0.3449, 0.6391], ["N", 0.6721, 0.7211, 0.9075], ["Tb", 0.3489, 0.2787, 0.8002], ["O", 0.5758, 0.3137, 0.7856], ["N", 0.4982, 0.5098, 0.96], ["N", 0.4586, 0.3503, 0.9004], ["O", 0.2049, 0.3586, 0.8429], ["O", 0.7554, 0.5687, 0.8693], ["Hf", 0.6715, 0.1751, 0.6617], ["O", 0.0915, 0.1477, 0.7916], ["Hf", 0.2913, 0.8967, 0.7378], ["Tb", 0.2059, 0.5329, 0.8707], ["Tb", 0.1957, 0.8598, 0.8684], ["O", 0.0003, 0.9905, 0.9645], ["O", 0.0054, 0.7731, 0.8339], ["N", 0.8129, 0.6479, 0.6447], ["Hf", 0.9723, 0.5335, 0.7413], ["O", 0.5488, 0.4744, 0.715], ["O", 0.0458, 0.1646, 0.7087], ["O", 0.9273, 0.0348, 0.8514], ["Tb", 0.4907, 0.6844, 0.6731], ["Tb", 0.0803, 0.3379, 0.8003], ["O", 0.7286, 0.0527, 0.9045], ["O", 0.2798, 0.4763, 0.6891], ["Tb", 0.0941, 0.038, 0.7476], ["Tb", 0.8494, 0.8075, 0.8672], ["O", 0.4894, 0.5081, 0.6417], ["Hf", 0.5005, 0.6809, 0.9374], ["Hf", 0.3261, 0.3514, 0.9326], ["O", 0.1238, 0.1859, 0.9164], ["N", 0.782, 0.3552, 0.8404], ["Tb", 0.9765, 0.7837, 0.6764], ["Tb", 0.1478, 0.1625, 0.8685], ["Tb", 0.519, 0.554, 0.8716], ["Tb", 0.0215, 0.3342, 0.9327], ["Tb", 0.804, 0.1521, 0.8609], ["Tb", 0.17, 0.0028, 0.9348], ["Tb", 0.8437, 0.9674, 0.8011], ["Tb", 0.1275, 0.5259, 0.6633], ["Hf", 0.3653, 0.6848, 0.7794], ["O", 0.6736, 0.787, 0.835], ["Tb", 0.724, 0.6862, 0.7353], ["N", 0.1473, 0.7925, 0.6456], ["Hf", 0.8143, 0.9746, 0.6668], ["O", 0.1416, 0.3462, 0.6386], ["O", 0.3301, 0.1804, 0.9627], ["N", 0.7343, 0.8219, 0.6989], ["O", 0.5627, 0.8826, 0.7908], ["O", 0.0539, 0.9251, 0.8919], ["O", 0.1492, 0.8264, 0.9645], ["N", 0.082, 0.6333, 0.8929], ["N", 0.3403, 0.7023, 0.9619], ["O", 0.0249, 0.5172, 0.9609], ["O", 0.4159, 0.8558, 0.6999], ["Hf", 0.9157, 0.2375, 0.7249], ["O", 0.7996, 0.0835, 0.7552], ["O", 0.8309, 0.6635, 0.9627], ["O", 0.5133, 0.0135, 0.6388], ["O", 0.3335, 0.6668, 0.6393], ["O", 0.3246, 0.2503, 0.7493], ["O", 0.6599, 0.3298, 0.9632], ["O", 0.8751, 0.8568, 0.7646], ["O", 0.7865, 0.3299, 0.7464], ["O", 0.4296, 0.7056, 0.8683], ["O", 0.5146, 0.4045, 0.8356], ["Tb", 0.2038, 0.2377, 0.6703], ["O", 0.0644, 0.3839, 0.7524], ["Tb", 0.7377, 0.5002, 0.8159], ["Tb", 0.641, 0.1333, 0.9383], ["N", 0.1844, 0.9537, 0.7083], ["O", 0.9802, 0.3412, 0.8834], ["O", 0.9752, 0.4292, 0.7002], ["N", 0.6489, 0.8481, 0.963], ["Tb", 0.631, 0.4553, 0.6677], ["Hf", 0.5044, 0.8431, 0.8355], ["Hf", 0.1917, 0.7054, 0.9354], ["O", 0.4941, 0.6898, 0.7426], ["O", 0.8473, 0.1696, 0.8112], ["O", 0.2989, 0.9067, 0.9139], ["N", 0.6551, 0.8447, 0.6413], ["Tb", 0.8229, 0.9507, 0.9326], ["O", 0.3001, 0.0976, 0.8511], ["Tb", 0.6829, 0.5062, 0.9314], ["O", 0.7226, 0.3298, 0.9054], ["Tb", 0.527, 0.244, 0.8651], ["Tb", 0.3244, 0.4462, 0.7358], ["Tb", 0.6089, 0.9238, 0.7291], ["N", 0.3333, 0.1707, 0.6452], ["N", 0.2979, 0.5123, 0.9135], ["O", 0.5612, 0.2209, 0.6907], ["O", 0.9207, 0.588, 0.7812]]}, "structure_after_r2scan": {"lattice_angstrom": [[9.228, 5.328, 0.0], [-9.228, 5.328, 0.0], [0.0, 0.0, 45.375]], "sites_fractional": [["Si", 0.9954, 0.4988, 0.5948], ["Si", 0.1589, 0.822, 0.6083], ["Si", 0.0023, 0.9985, 0.6055], ["Si", 0.1644, 0.3362, 0.6024], ["Si", 0.3367, 0.6668, 0.6035], ["Si", 0.3387, 0.1685, 0.6082], ["Si", 0.498, 0.5008, 0.6047], ["Si", 0.6635, 0.8321, 0.6044], ["Si", 0.5004, 0.9993, 0.6026], ["Si", 0.6761, 0.3327, 0.6035], ["Si", 0.8255, 0.6625, 0.6079], ["Si", 0.8328, 0.1607, 0.6027], ["C", 0.1671, 0.664, 0.5904], ["C", 0.329, 0.9957, 0.5923], ["C", 0.168, 0.1677, 0.592], ["C", 0.3323, 0.4993, 0.5896], ["C", 0.4986, 0.8329, 0.5894], ["C", 0.504, 0.3342, 0.5917], ["C", 0.6639, 0.6659, 0.5906], ["C", 0.8358, 0.9969, 0.5901], ["C", 0.668, 0.1635, 0.5889], ["C", 0.8325, 0.5033, 0.5887], ["C", 0.9977, 0.8299, 0.5926], ["C", 0.9958, 0.3308, 0.5888], ["Si", 0.1675, 0.6674, 0.5478], ["Si", 0.3315, 0.9993, 0.5499], ["Si", 0.1675, 0.1664, 0.5494], ["Si", 0.3342, 0.5, 0.5483], ["Si", 0.4999, 0.8329, 0.5483], ["Si", 0.5005, 0.3331, 0.5495], ["Si", 0.6666, 0.6667, 0.5492], ["Si", 0.8335, 0.9985, 0.5487], ["Si", 0.6663, 0.1656, 0.548], ["Si", 0.8322, 0.5013, 0.5474], ["Si", 0.9993, 0.833, 0.55], ["Si", 0.9988, 0.3321, 0.547], ["C", 0.1667, 0.5, 0.5347], ["C", 0.3333, 0.8333, 0.5347], ["C", 0.1667, 1.0, 0.5347], ["C", 0.3333, 0.3333, 0.5347], ["C", 0.5, 0.6667, 0.5347], ["C", 0.5, 0.1667, 0.5347], ["C", 0.6667, 0.5, 0.5347], ["C", 0.8333, 0.8333, 0.5347], ["C", 0.6667, 1.0, 0.5347], ["C", 0.8333, 0.3333, 0.5347], ["C", 0.0, 0.6667, 0.5347], ["C", 0.0, 0.1667, 0.5347], ["Si", 0.1667, 0.5, 0.493], ["Si", 0.3333, 0.8333, 0.493], ["Si", 0.1667, 1.0, 0.493], ["Si", 0.3333, 0.3333, 0.493], ["Si", 0.5, 0.6667, 0.493], ["Si", 0.5, 0.1667, 0.493], ["Si", 0.6667, 0.5, 0.493], ["Si", 0.8333, 0.8333, 0.493], ["Si", 0.6667, 1.0, 0.493], ["Si", 0.8333, 0.3333, 0.493], ["Si", 0.0, 0.6667, 0.493], ["Si", 0.0, 0.1667, 0.493], ["C", 0.1667, 0.6667, 0.4791], ["C", 0.3333, 0.0, 0.4791], ["C", 0.1667, 0.1667, 0.4791], ["C", 0.3333, 0.5, 0.4791], ["C", 0.5, 0.8333, 0.4791], ["C", 0.5, 0.3333, 0.4791], ["C", 0.6667, 0.6667, 0.4791], ["C", 0.8333, 0.0, 0.4791], ["C", 0.6667, 0.1667, 0.4791], ["C", 0.8333, 0.5, 0.4791], ["C", 0.0, 0.8333, 0.4791], ["C", 0.0, 0.3333, 0.4791], ["Si", 0.1667, 0.6667, 0.4375], ["Si", 0.3333, 0.0, 0.4375], ["Si", 0.1667, 0.1667, 0.4375], ["Si", 0.3333, 0.5, 0.4375], ["Si", 0.5, 0.8333, 0.4375], ["Si", 0.5, 0.3333, 0.4375], ["Si", 0.6667, 0.6667, 0.4375], ["Si", 0.8333, 0.0, 0.4375], ["Si", 0.6667, 0.1667, 0.4375], ["Si", 0.8333, 0.5, 0.4375], ["Si", 0.0, 0.8333, 0.4375], ["Si", 0.0, 0.3333, 0.4375], ["C", 1.0, 0.5, 0.4237], ["C", 0.1667, 0.8333, 0.4237], ["C", 0.0, 0.0, 0.4237], ["C", 0.1667, 0.3333, 0.4237], ["C", 0.3333, 0.6667, 0.4237], ["C", 0.3333, 0.1667, 0.4237], ["C", 0.5, 0.5, 0.4237], ["C", 0.6667, 0.8333, 0.4237], ["C", 0.5, 1.0, 0.4237], ["C", 0.6667, 0.3333, 0.4237], ["C", 0.8333, 0.6667, 0.4237], ["C", 0.8333, 0.1667, 0.4237], ["Si", 1.0, 0.5, 0.382], ["Si", 0.1667, 0.8333, 0.382], ["Si", 0.0, 0.0, 0.382], ["Si", 0.1667, 0.3333, 0.382], ["Si", 0.3333, 0.6667, 0.382], ["Si", 0.3333, 0.1667, 0.382], ["Si", 0.5, 0.5, 0.382], ["Si", 0.6667, 0.8333, 0.382], ["Si", 0.5, 1.0, 0.382], ["Si", 0.6667, 0.3333, 0.382], ["Si", 0.8333, 0.6667, 0.382], ["Si", 0.8333, 0.1667, 0.382], ["C", 0.1667, 0.6667, 0.3681], ["C", 0.3333, 0.0, 0.3681], ["C", 0.1667, 0.1667, 0.3681], ["C", 0.3333, 0.5, 0.3681], ["C", 0.5, 0.8333, 0.3681], ["C", 0.5, 0.3333, 0.3681], ["C", 0.6667, 0.6667, 0.3681], ["C", 0.8333, 0.0, 0.3681], ["C", 0.6667, 0.1667, 0.3681], ["C", 0.8333, 0.5, 0.3681], ["C", 0.0, 0.8333, 0.3681], ["C", 0.0, 0.3333, 0.3681], ["H", 0.1667, 0.6667, 0.3445], ["H", 0.3333, 0.0, 0.3445], ["H", 0.1667, 0.1667, 0.3445], ["H", 0.3333, 0.5, 0.3445], ["H", 0.5, 0.8333, 0.3445], ["H", 0.5, 0.3333, 0.3445], ["H", 0.6667, 0.6667, 0.3445], ["H", 0.8333, 0.0, 0.3445], ["H", 0.6667, 0.1667, 0.3445], ["H", 0.8333, 0.5, 0.3445], ["H", 0.0, 0.8333, 0.3445], ["H", 0.0, 0.3333, 0.3445], ["Si", 0.0034, 0.502, 0.9979], ["Si", 0.1607, 0.8287, 0.0014], ["Si", 0.0003, 0.9987, 0.0005], ["Si", 0.1695, 0.3361, 0.0006], ["Si", 0.3337, 0.6712, 0.9988], ["Si", 0.3348, 0.1729, 0.9996], ["Si", 0.5022, 0.5049, 0.9982], ["Si", 0.6665, 0.8384, 0.9993], ["Si", 0.4991, 0.9978, 0.0083], ["Si", 0.6654, 0.3351, 0.9993], ["Si", 0.8334, 0.6679, 0.9985], ["Si", 0.8392, 0.1671, 0.9976], ["C", 0.1663, 0.6666, 0.014], ["C", 0.3315, 0.001, 0.0129], ["C", 0.1675, 0.1674, 0.014], ["C", 0.3357, 0.5043, 0.0134], ["C", 0.499, 0.8325, 0.0154], ["C", 0.5009, 0.3365, 0.0134], ["C", 0.6678, 0.67, 0.0131], ["C", 0.8352, 0.0019, 0.0138], ["C", 0.668, 0.1671, 0.0127], ["C", 0.8347, 0.4999, 0.0125], ["C", 0.9988, 0.8325, 0.0145], ["C", 0.0011, 0.3354, 0.0131], ["Si", 0.1657, 0.6653, 0.0553], ["Si", 0.3322, 0.0001, 0.0562], ["Si", 0.1668, 0.1672, 0.0553], ["Si", 0.334, 0.501, 0.0549], ["Si", 0.4997, 0.8318, 0.0566], ["Si", 0.5001, 0.335, 0.055], ["Si", 0.6671, 0.6672, 0.0546], ["Si", 0.8342, 0.0003, 0.0551], ["Si", 0.6678, 0.1671, 0.0558], ["Si", 0.8338, 0.5003, 0.0545], ["Si", 0.9986, 0.8322, 0.0555], ["Si", 0.0002, 0.3337, 0.0548], ["C", 0.1667, 0.5, 0.0692], ["C", 0.3333, 0.8333, 0.0692], ["C", 0.1667, 1.0, 0.0692], ["C", 0.3333, 0.3333, 0.0692], ["C", 0.5, 0.6667, 0.0692], ["C", 0.5, 0.1667, 0.0692], ["C", 0.6667, 0.5, 0.0692], ["C", 0.8333, 0.8333, 0.0692], ["C", 0.6667, 1.0, 0.0692], ["C", 0.8333, 0.3333, 0.0692], ["C", 0.0, 0.6667, 0.0692], ["C", 0.0, 0.1667, 0.0692], ["Si", 0.1667, 0.5, 0.111], ["Si", 0.3333, 0.8333, 0.111], ["Si", 0.1667, 1.0, 0.111], ["Si", 0.3333, 0.3333, 0.111], ["Si", 0.5, 0.6667, 0.111], ["Si", 0.5, 0.1667, 0.111], ["Si", 0.6667, 0.5, 0.111], ["Si", 0.8333, 0.8333, 0.111], ["Si", 0.6667, 1.0, 0.111], ["Si", 0.8333, 0.3333, 0.111], ["Si", 0.0, 0.6667, 0.111], ["Si", 0.0, 0.1667, 0.111], ["C", 0.1667, 0.6667, 0.1249], ["C", 0.3333, 0.0, 0.1249], ["C", 0.1667, 0.1667, 0.1249], ["C", 0.3333, 0.5, 0.1249], ["C", 0.5, 0.8333, 0.1249], ["C", 0.5, 0.3333, 0.1249], ["C", 0.6667, 0.6667, 0.1249], ["C", 0.8333, 0.0, 0.1249], ["C", 0.6667, 0.1667, 0.1249], ["C", 0.8333, 0.5, 0.1249], ["C", 0.0, 0.8333, 0.1249], ["C", 0.0, 0.3333, 0.1249], ["Si", 0.1667, 0.6667, 0.1665], ["Si", 0.3333, 0.0, 0.1665], ["Si", 0.1667, 0.1667, 0.1665], ["Si", 0.3333, 0.5, 0.1665], ["Si", 0.5, 0.8333, 0.1665], ["Si", 0.5, 0.3333, 0.1665], ["Si", 0.6667, 0.6667, 0.1665], ["Si", 0.8333, 0.0, 0.1665], ["Si", 0.6667, 0.1667, 0.1665], ["Si", 0.8333, 0.5, 0.1665], ["Si", 0.0, 0.8333, 0.1665], ["Si", 0.0, 0.3333, 0.1665], ["C", 1.0, 0.5, 0.1802], ["C", 0.1667, 0.8333, 0.1802], ["C", 0.0, 0.0, 0.1802], ["C", 0.1667, 0.3333, 0.1802], ["C", 0.3333, 0.6667, 0.1802], ["C", 0.3333, 0.1667, 0.1802], ["C", 0.5, 0.5, 0.1802], ["C", 0.6667, 0.8333, 0.1802], ["C", 0.5, 1.0, 0.1802], ["C", 0.6667, 0.3333, 0.1802], ["C", 0.8333, 0.6667, 0.1802], ["C", 0.8333, 0.1667, 0.1802], ["Si", 1.0, 0.5, 0.222], ["Si", 0.1667, 0.8333, 0.222], ["Si", 0.0, 0.0, 0.222], ["Si", 0.1667, 0.3333, 0.222], ["Si", 0.3333, 0.6667, 0.222], ["Si", 0.3333, 0.1667, 0.222], ["Si", 0.5, 0.5, 0.222], ["Si", 0.6667, 0.8333, 0.222], ["Si", 0.5, 1.0, 0.222], ["Si", 0.6667, 0.3333, 0.222], ["Si", 0.8333, 0.6667, 0.222], ["Si", 0.8333, 0.1667, 0.222], ["C", 0.1667, 0.6667, 0.2359], ["C", 0.3333, 0.0, 0.2359], ["C", 0.1667, 0.1667, 0.2359], ["C", 0.3333, 0.5, 0.2359], ["C", 0.5, 0.8333, 0.2359], ["C", 0.5, 0.3333, 0.2359], ["C", 0.6667, 0.6667, 0.2359], ["C", 0.8333, 0.0, 0.2359], ["C", 0.6667, 0.1667, 0.2359], ["C", 0.8333, 0.5, 0.2359], ["C", 0.0, 0.8333, 0.2359], ["C", 0.0, 0.3333, 0.2359], ["H", 0.1667, 0.6667, 0.2594], ["H", 0.3333, 0.0, 0.2594], ["H", 0.1667, 0.1667, 0.2594], ["H", 0.3333, 0.5, 0.2594], ["H", 0.5, 0.8333, 0.2594], ["H", 0.5, 0.3333, 0.2594], ["H", 0.6667, 0.6667, 0.2594], ["H", 0.8333, 0.0, 0.2594], ["H", 0.6667, 0.1667, 0.2594], ["H", 0.8333, 0.5, 0.2594], ["H", 0.0, 0.8333, 0.2594], ["H", 0.0, 0.3333, 0.2594], ["N", 0.2121, 0.9249, 0.7749], ["N", 0.2917, 0.7186, 0.8191], ["Hf", 0.1258, 0.7419, 0.7974], ["Tb", 0.3319, 0.97, 0.6697], ["N", 0.2044, 0.6698, 0.7552], ["Hf", 0.8883, 0.465, 0.8783], ["O", 0.176, 0.3369, 0.965], ["Tb", 0.6726, 0.1453, 0.7877], ["O", 0.7665, 0.0883, 0.6945], ["O", 0.5718, 0.0329, 0.8436], ["O", 0.5099, 0.0352, 0.7485], ["Tb", 0.5494, 0.2645, 0.7365], ["N", 0.3341, 0.4661, 0.7845], ["O", 0.842, 0.1536, 0.639], ["O", 0.8918, 0.6158, 0.717], ["N", 0.8392, 0.1669, 0.9602], ["O", 0.0046, 0.0049, 0.6437], ["N", 0.7181, 0.3371, 0.6395], ["N", 0.6795, 0.716, 0.9084], ["Tb", 0.3563, 0.264, 0.8013], ["O", 0.5872, 0.3046, 0.7866], ["N", 0.5023, 0.5064, 0.9599], ["N", 0.4656, 0.3327, 0.9015], ["O", 0.2222, 0.3525, 0.8421], ["O", 0.7597, 0.5554, 0.874], ["Hf", 0.6779, 0.1665, 0.6625], ["O", 0.0976, 0.1339, 0.7921], ["Hf", 0.2966, 0.8822, 0.7384], ["Tb", 0.2186, 0.5286, 0.8697], ["Tb", 0.2086, 0.8538, 0.8685], ["O", 0.0025, 0.9878, 0.9647], ["O", 0.0119, 0.7469, 0.8351], ["N", 0.8032, 0.6379, 0.6445], ["Hf", 0.9795, 0.5186, 0.7417], ["O", 0.5471, 0.455, 0.7139], ["O", 0.0771, 0.1753, 0.7119], ["O", 0.9326, 0.0236, 0.8515], ["Tb", 0.4925, 0.6803, 0.6742], ["Tb", 0.0885, 0.3265, 0.8009], ["O", 0.7356, 0.0528, 0.9045], ["O", 0.282, 0.4725, 0.6883], ["Tb", 0.0976, 0.0205, 0.7482], ["Tb", 0.8559, 0.7952, 0.8678], ["O", 0.4827, 0.5026, 0.6409], ["Hf", 0.5036, 0.6747, 0.9371], ["Hf", 0.3328, 0.3429, 0.9326], ["O", 0.1274, 0.1794, 0.9165], ["N", 0.7866, 0.3469, 0.8415], ["Tb", 0.9695, 0.7659, 0.6775], ["Tb", 0.1542, 0.1544, 0.8685], ["Tb", 0.5213, 0.5436, 0.8727], ["Tb", 0.0205, 0.3276, 0.9322], ["Tb", 0.8122, 0.145, 0.8602], ["Tb", 0.1729, 0.9977, 0.9348], ["Tb", 0.8472, 0.9532, 0.8009], ["Tb", 0.1337, 0.5214, 0.6644], ["Hf", 0.3762, 0.667, 0.778], ["O", 0.6783, 0.7693, 0.8351], ["Tb", 0.7249, 0.6678, 0.7355], ["N", 0.1455, 0.7872, 0.6455], ["Hf", 0.818, 0.9637, 0.6659], ["O", 0.1406, 0.3478, 0.638], ["O", 0.3326, 0.1737, 0.9633], ["N", 0.7544, 0.8159, 0.699], ["O", 0.5754, 0.8652, 0.7895], ["O", 0.0663, 0.9192, 0.8909], ["O", 0.1523, 0.8236, 0.9651], ["N", 0.0944, 0.6262, 0.8938], ["N", 0.3416, 0.6942, 0.9617], ["O", 0.026, 0.5138, 0.9611], ["O", 0.4255, 0.8446, 0.699], ["Hf", 0.9238, 0.2249, 0.7258], ["O", 0.8121, 0.0691, 0.7558], ["O", 0.8354, 0.6646, 0.963], ["O", 0.5183, 0.012, 0.6389], ["O", 0.3364, 0.6659, 0.6395], ["O", 0.3335, 0.23, 0.7506], ["O", 0.6568, 0.3227, 0.9636], ["O", 0.8779, 0.8354, 0.7654], ["O", 0.793, 0.3122, 0.7468], ["O", 0.4424, 0.7113, 0.8698], ["O", 0.5261, 0.398, 0.8365], ["Tb", 0.2013, 0.2323, 0.6685], ["O", 0.0704, 0.3735, 0.7532], ["Tb", 0.7476, 0.4936, 0.816], ["Tb", 0.6441, 0.1325, 0.9373], ["N", 0.1855, 0.933, 0.7091], ["O", 0.9935, 0.3348, 0.8816], ["O", 0.9795, 0.4132, 0.7005], ["N", 0.6463, 0.8489, 0.9629], ["Tb", 0.6111, 0.4309, 0.6661], ["Hf", 0.5127, 0.8292, 0.8345], ["Hf", 0.1939, 0.702, 0.9362], ["O", 0.4996, 0.6737, 0.7402], ["O", 0.8571, 0.1615, 0.8109], ["O", 0.3075, 0.9039, 0.9148], ["N", 0.6553, 0.8398, 0.6415], ["Tb", 0.8244, 0.9452, 0.9327], ["O", 0.3084, 0.0914, 0.8496], ["Tb", 0.6947, 0.5046, 0.931], ["O", 0.7511, 0.3309, 0.9082], ["Tb", 0.5356, 0.2364, 0.8647], ["Tb", 0.3173, 0.4157, 0.7349], ["Tb", 0.6182, 0.9121, 0.7299], ["N", 0.3459, 0.1751, 0.6456], ["N", 0.3192, 0.5046, 0.9111], ["O", 0.5579, 0.2011, 0.6907], ["O", 0.9314, 0.5698, 0.7818]]}, "definitions": "The barrier for holes is the channel's valence edge less the insulator's, and that for electrons is the insulator's conduction edge less the channel's. By our own rule, the glass's valence edge passes over one filled level for every 20 anions, which in oxides usually puts it 0.2 to 0.7 eV under the highest, and with nitrogen can put it further. Its conduction edge passes over up to as many empty levels that are spread over fewer than ten atoms.", "run_times": ["r²SCAN and HSE06 on the channel's crystal in our DFT code (8 atoms): 8 s on 16 vCPUs (Intel Xeon).", "melt, quench and vibrations of the glass with PET-MAD, 6 runs (97 atoms): 1,606 to 2,038 s each on 4 vCPUs (AMD EPYC).", "r²SCAN relaxation of the glass in our DFT code, 6 runs (97 atoms): 397 to 690 s each on 16 vCPUs (AMD EPYC, Intel Xeon).", "levels of the glass in our DFT code, once with HSE06 and twice with dielectric-dependent PBE0, 6 runs (97 atoms): 275 to 906 s each on 16 vCPUs (AMD EPYC, Intel Xeon).", "melt and quench of the insulator on the channel with PET-MAD, 10 runs (276 atoms): 806 to 1,476 s each on 16 vCPUs (AMD EPYC, Intel Xeon).", "r²SCAN relaxation of the stack in our DFT code, 10 runs (372 atoms): 258 to 613 s each on 16 vCPUs (AMD EPYC, Intel Xeon)."]}